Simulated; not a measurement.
{"material": "amorphous Co₈₂C₇B₆P₅", "nominal_atomic_percent": {"B": 6.0, "C": 7.0, "Co": 82.0, "P": 5.0}, "how_its_cells_were_made": "The learned potential PET-OMat-S 1.0 cooled 4 melts of about 100 atoms (starting temperature 2400 to 2600 K) at 66 to 73 K/ps, with its pressure corrected to DFT's, to 45% of their starting temperature, and then to 300 K in a few ps. VASP, in r²SCAN at one k-point, with collinear spin from a ferromagnetic start, then relaxed each glass's atoms and volume at 0 K. So fast a quench leaves more disorder than a real glass has, and the composition may really crystallise or unmix.", "cell": "Number 4 of 4. One cell's values scatter about the glass's.", "atoms_in_the_cell": {"B": 6, "C": 7, "Co": 83, "P": 5}, "structure": {"method": "A learned potential's quench, relaxed in r²SCAN by VASP.", "cubic_cell_side_angstrom": 10.115, "positions_angstrom": {"B": [[3.21, 0.77, 5.76], [8.57, 4.44, 8.52], [3.42, 4.71, 6.82], [4.32, 2.04, 9.46], [5.02, 7.91, 0.02], [2.29, 3.49, 7.65]], "C": [[5.78, 9.77, 8.19], [2.68, 4.56, 0.48], [9.43, 4.92, 5.39], [0.07, 0.07, 0.49], [6.01, 3.25, 6.93], [6.75, 0.28, 1.34], [1.26, 6.96, 6.4]], "Co": [[3.23, 1.31, 7.83], [2.12, 8.34, 5.26], [8.3, 1.27, 3.67], [7.36, 2.94, 2.27], [7.78, 9.38, 2.7], [1.43, 0.18, 6.42], [8.61, 3.6, 0.34], [3.65, 9.17, 6.94], [3.2, 6.7, 6.8], [9.46, 0.97, 6.43], [0.29, 1.83, 4.49], [1.97, 6.36, 0.72], [9.28, 6.01, 10.06], [8.43, 1.05, 0.89], [7.34, 1.94, 6.17], [0.27, 0.31, 2.32], [5.11, 3.64, 2.55], [10.0, 8.42, 6.67], [3.0, 4.65, 2.41], [5.73, 1.08, 2.65], [2.19, 2.58, 5.78], [6.22, 8.21, 4.23], [1.86, 2.28, 2.43], [7.82, 9.93, 7.68], [3.9, 1.98, 1.31], [0.04, 9.39, 4.39], [6.72, 4.97, 0.83], [4.42, 3.47, 7.94], [2.1, 0.54, 0.32], [7.66, 4.23, 6.71], [1.53, 5.01, 6.39], [3.82, 2.1, 3.82], [2.46, 2.93, 9.65], [9.82, 0.04, 8.78], [7.34, 6.07, 8.33], [0.46, 4.25, 8.76], [0.97, 1.93, 7.98], [7.17, 6.92, 2.45], [4.51, 4.04, 0.28], [9.9, 3.35, 6.46], [9.61, 7.57, 2.41], [3.28, 7.52, 9.05], [5.14, 5.81, 9.11], [3.96, 7.86, 3.27], [1.05, 6.91, 8.4], [8.79, 7.89, 8.64], [0.14, 6.59, 4.84], [0.87, 8.37, 0.22], [0.31, 2.07, 0.14], [7.76, 5.87, 4.89], [7.42, 7.59, 6.56], [6.75, 9.58, 9.78], [5.85, 9.59, 6.36], [0.87, 4.23, 1.13], [4.34, 9.95, 9.54], [4.83, 1.88, 5.99], [5.12, 5.94, 4.06], [6.03, 3.72, 4.94], [6.21, 2.01, 0.39], [6.95, 7.26, 0.16], [1.93, 9.35, 8.49], [4.77, 6.37, 1.48], [6.62, 3.77, 8.86], [2.54, 6.2, 4.26], [3.61, 4.22, 4.82], [3.22, 8.37, 1.03], [9.4, 5.89, 7.12], [3.47, 0.04, 2.31], [2.06, 0.41, 4.06], [4.36, 9.87, 4.49], [5.45, 5.44, 6.6], [8.0, 9.64, 5.35], [8.56, 2.26, 8.43], [9.68, 2.73, 2.4], [8.5, 3.54, 4.43], [5.87, 1.49, 8.17], [1.71, 8.25, 2.87], [5.6, 8.83, 1.75], [0.84, 4.17, 4.12], [8.96, 5.09, 2.39], [5.53, 7.91, 8.12], [2.81, 5.18, 8.77], [8.76, 8.78, 0.68]], "P": [[6.85, 4.86, 3.17], [4.94, 7.54, 5.83], [6.3, 0.77, 4.65], [0.97, 5.94, 2.69], [8.48, 7.82, 4.3]]}}, "density": {"method": "The volume that VASP's r²SCAN gave after the learned potential's quench.", "known_error": "Against 31 measured amorphous metals it was 3% high on average, and its root-mean-square error in a change was 9%.", "g_per_cm3": 8.34}}